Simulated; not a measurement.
{"formula": "Sr2Al6O11", "space_group": "Pnnm", "property": "doping limits", "method": {"name": "r²SCAN supercells of the charged native defects, at one k-point, corrected for their size, and set against HSE06's band edges", "program": "VASP 6.6.1, with our DFT code for the band edges and the permittivity, and pydefect 0.10.1 for the correction", "known_error": "Where two crystals' limits differed by 0.75 eV or more, the one with the lower value had reached the higher measured carrier density in 26 of 26 p-type pairs, mostly against three oxides, and 36 of 47 n-type ones, and in wide gaps the limits can be too hopeful by 0.7 eV or more."}, "notes": ["The limits are from vacancies of Sr, Al and O; interstitial Sr, Al and O; the antisites O on Sr, O on Al, Sr on O, Al on O and Al on Sr. Of the sites of Al and O, only three each were calculated. Net charges are in brackets, with any spin. With its electrons paired, each is taken at its usual charges, or, if it has none, at growing charges of both signs, up to one that is too great for it, and beyond 4 only as far as its ions' full charges lead. Unpaired electrons are tried where one of those states has a level for them. A listed state needn't be the defect's stable one anywhere in the gap, and at a high charge may include carriers that the host traps beside it. The supercell has 152 atoms, and its images lie 9.7 Å apart. There, at one mean-value k-point, away from Γ, VASP relaxed 163 defect structures with PBEsol, and then, with r²SCAN, each defect's best at each charge that it held. A relaxation stops, often at its first step in the second functional, once it is predicted to gain under 4 meV more in the first or 8 meV in the second, and that gain is counted. One that runs out of steps may have up to 50 meV left. The size correction (after Kumagai and Oba) uses a static permittivity of 9.9 to 11.2 by axis.", "A limit is the Fermi level at which the first of these native defects costs nothing, and says nothing of whether a dopant dissolves or is shallow.", "Aligned by the mean electrostatic potential, HSE06's valence-band top lies 0.83 eV below r²SCAN's, and its conduction-band bottom 0.16 eV above r²SCAN's, whose gap is 4.95 eV with the supercell's settings. HSE06 can make a gap this wide too narrow, and both limits too hopeful. In our tests the limits were up to 0.7 eV too hopeful in main-group oxides and nitrides, and the gaps fell shortest in salts, while those of titanates and a tantalate were about right. The chemical potentials are bounded by the crystal's competing phases, calculated in our DFT code with r²SCAN at 0 K, and by O₂ at 1000 K and 1 bar, with free energies from CODATA and the NIST-JANAF tables. Any lower form of its own formula is ignored.", "The remaining notes are on the crystal's structure and ground state.", "The gap in r²SCAN is typically 20 to 30% too narrow, by our tests."], "values": {"host_band_gap_eV": 5.93, "p_type_limit_above_valence_band_eV": null, "n_type_limit_below_conduction_band_eV": null, "growth_for_these_limits": "the best for each doping", "are_only_lower_bounds": true}, "structure": {"cell": {"a": 4.883, "b": 21.936, "c": 8.404}, "sites": [["Sr", "4g", 0.0392, 0.1545, 0], ["Sr", "4g", 0.3818, 0.6386, 0], ["Al", "2a", 0, 0, 0], ["Al", "2c", 0, 0.5, 0], ["Al", "4e", 0, 0, 0.3331], ["Al", "8h", 0.0085, 0.4256, 0.321], ["Al", "8h", 0.1191, 0.286, 0.2054], ["O", "4g", 0.062, 0.2966, 0], ["O", "4g", 0.3294, 0.4551, 0], ["O", "4g", 0.3267, 0.0558, 0], ["O", "8h", 0.0033, 0.6537, 0.3187], ["O", "8h", 0.0246, 0.7843, 0.2629], ["O", "8h", 0.1504, 0.9513, 0.163], ["O", "8h", 0.1773, 0.5482, 0.1583]], "relaxed_in": "r²SCAN", "starting_structure": "a measured one from the Crystallography Open Database"}, "ground_state": {"method": "r²SCAN", "program": "our DFT code", "energy_above_hull_meV_per_atom": 0, "magnetic_order": "none"}, "notes_on_the_results": {"notes": ["p-type limit: not settled, since a calculation gave no energy for the O vacancy (2+), which might pin first. The structures that did settle put it at 0.62 eV or more, counted from the valence-band top into the gap. With the Fermi level at that value, interstitial Al (3+) costs nothing. This is with chemical potentials, counted from the elements at 0 K, of −5.38 eV for Sr, −6.74 eV for Al and −1.10 eV for O, in equilibrium with O₂ gas at 1000 K and 1 bar and solid SrAl₂O₄ from the Materials Project.", "In that growth, with the Fermi level at the valence-band top, the formation energies, in the order in which the donors would pin it, are −1.86 eV for interstitial Al (3+), −0.81 eV for interstitial Sr (2+), −0.95 eV for Al on O (5+), 1.55 eV for Al on O (4+, spin 1/2), 1.87 eV for Sr on O (4+), 3.17 eV for Sr on O (3+, spin 1/2), 3.36 eV for Al on O (3+), 2.32 eV for interstitial Al (2+, spin 1/2), 1.43 eV for Al on Sr (+), 4.97 eV for Sr on O (2+), 7.26 eV for Al on O (2+, spin 1/2), 4.89 eV for interstitial Sr (+, spin 1/2), 5.93 eV for O on Al (+, spin 1), 10.04 eV for Sr on O (+, spin 1/2) and 11.31 eV for Al on O (+). Interstitial Al (3+) has 4 O at 1.73 to 1.76 Å.", "n-type limit: not settled, since a calculation gave no energy for the Al vacancy (3−), which might pin first. The structures that did settle put it at 0.25 eV or more, counted from the conduction-band bottom into the gap. With the Fermi level at that value, the Sr vacancy (2−) costs nothing. This is with chemical potentials, counted from the elements at 0 K, of −0.95 eV for Sr, −0.09 eV for Al and −5.53 eV for O, in equilibrium with solid SrAl₂O₄ from the Materials Project and solid SrAl₄ from the Materials Project.", "In that growth, with the Fermi level at the conduction-band bottom, the formation energies, in the order in which the acceptors would pin it, are −0.50 eV for the Sr vacancy (2−), 0.22 eV for interstitial O (2−), 1.06 eV for O on Sr (4−), 2.55 eV for O on Al (5−), 4.46 eV for O on Al (4−, spin 1/2), 3.60 eV for O on Sr (3−, spin 1/2), 3.68 eV for Al on O (3−), 3.69 eV for Al on O (2−, spin 1/2), 6.82 eV for O on Al (3−), 6.33 eV for O on Sr (2−), 3.42 eV for interstitial O (−, spin 1/2), 8.33 eV for Sr on O (2−), 4.58 eV for Al on O (−), 10.09 eV for O on Al (2−, spin 1/2), 5.18 eV for the Sr vacancy (−, spin 1/2), 8.23 eV for Sr on O (−, spin 1/2), 11.98 eV for O on Sr (−, spin 1/2) and 14.00 eV for O on Al (−). Where a defect costs more at a greater charge, by these energies it never takes that charge with the Fermi level in the gap. Around the Sr vacancy (2−), its 10 nearest O (at first 2.58 to 3.12 Å away) move about 0.15 Å outwards.", "O on Sr (2+), O on Al (3+), O on Al (2+) and Al on O (6+) are left out, since each doesn't hold that charge here, and takes electrons from the valence band or from distant atoms. Sr on O (4−) and Sr on O (3−) are left out, since each doesn't hold that charge here, and gives electrons to the conduction band or to distant atoms. O on Sr (+) is left out, since it gave no energy, so a limit may in truth lie deeper in the gap. Whether a defect holds a charge was tested only in PBEsol or r²SCAN, so a state that is left out might be held with the Fermi level between r²SCAN's band edge and HSE06's. One of the runs for each of interstitial Al (3+), O on Sr (2+), O on Al (+, spin 1), O on Al (3+), Sr on O (4+), Al on O (5+), interstitial O (2−), O on Sr (2−), O on Al (−), O on Al (3−) and O on Al (5−) gave no usable energy, so a cheaper form may have been missed. A hole or an electron in a wide orbital that is made of a band's own states is taken to move with that band's edge from r²SCAN to HSE06. The formation energies above include that change, which is 0.16 eV for interstitial Sr (+, spin 1/2), 0.83 eV for the Sr vacancy (−, spin 1/2) and 0.83 eV for O on Sr (−, spin 1/2)."]}, "run_times": {"this_property": ["Our DFT code, r²SCAN single point (76 atoms, 12 k-points): 35 s on 4 vCPUs (Intel Xeon 6975P-C).", "Our DFT code, HSE06 single point with band energies (76 atoms, 8 k-points, bands at 4 k-points): 5.3 min on 32 vCPUs (AMD EPYC).", "Our DFT code, r²SCAN single point with band energies (76 atoms, 24 k-points, bands at 4 k-points): 20 s on 16 vCPUs (AMD EPYC).", "Our DFT code, r²SCAN DFPT Γ-point phonons, permittivity and Born charges with their ground state (76 atoms, 12 k-points, further k-points of its own for the field's response): 8.7 min on 16 vCPUs (AMD EPYC).", "pydefect, finite-size charge corrections, 170 runs: 2 to 4 s each on 4 vCPUs, summing to 7.8 min.", "Our DFT code, r²SCAN DFPT permittivity and Born charges with their ground state (76 atoms, 12 k-points, further k-points of its own for the field's response): 82 s on 16 vCPUs (AMD EPYC).", "Our DFT code, RPA@r²SCAN dielectric matrix at one q-point with its ground state (76 atoms, 2 k-points, 3,755 empty bands, 100 eV screening cutoff): 14 min on 16 vCPUs (Intel Xeon).", "Our DFT code, DD-RSH-CAM single point (76 atoms, 8 k-points): 4.0 min on 32 vCPUs (AMD EPYC).", "Our DFT code, DD-RSH-CAM's screened stand-in single point with band energies (76 atoms, 8 k-points, bands at 4 k-points): 5.6 min on 32 vCPUs (AMD EPYC).", "Its runs, timed or not, include those on the perfect crystal, and any on an element, but not those behind its hull of competing phases."]}}